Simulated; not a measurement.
{"formula": "ZnMnAl4Se8", "space_group": "P-4", "property": "surface energy and band edges", "of": {"face": "(1 1 0)", "terminations": ["ZnAlSe2 (out of ZnMnAl2Se4), with Al2Se4 at 1.98 Å beneath it as cut", "MnAlSe2 (out of ZnMnAl2Se4), with Al2Se4 at 1.98 Å beneath it as cut"]}, "method": {"name": "r²SCAN+rVV10 on a slab, with HSE06 for the band edges that are marked so", "program": "dft", "known_error": "Magnets with a gap are untested, and on ten faces of other crystals ionisation energies were on average 0.8 eV too low in r²SCAN and 0.4 eV off in HSE06, and up to 1.7 and 1.1 too low."}, "notes": ["The slab was started in the crystal's magnetic order, and no other was tried at the face.", "The band edges are the crystal's own, and leave out the face's states in the gap, which either side may hold.", "The moments are sizes, for each element's outermost atoms, however deep those lie. Each is within a sphere whose radius is about 0.4 of its atom's shortest bond, so a change in that bond at the face changes the value by that alone.", "The cut isn't flat, but goes round some atoms.", "The cut breaks 4.7 Al–Se (2.40 Å), 1.2 Mn–Se (2.52 Å) and 1.2 Zn–Se (2.47 Å) bonds per nm², for the two new faces together.", "The slab's two sides differ, so its energy and stress are their means, and any pair of numbers is in the order of the terminations.", "The slab's atoms weren't shaken in DFT, so any distortion that orders the orbitals at the face may have been missed. In our tests with a U on six faces whose ions have a choice of orbitals, shaking lowered two surface energies, by 12 and 23%.", "The slab is bare and stoichiometric. A learned potential (PET-OMat) chose its cut and starting positions, from which r²SCAN+rVV10 relaxed it, with its middle held. A reconstruction may have been missed.", "The remaining notes are on the crystal's structure and ground state.", "Without a U, the gap in r²SCAN+rVV10 of a compound with moments on an open d shell can be several times too narrow.", "r²SCAN+rVV10 can choose the wrong magnetic order, or give one to a crystal that really has none."], "caution": "Some of these results are doubtful; see the notes after them.", "values": {"mean_surface_energy_J_per_m2": 0.75, "ionisation_energy_eV": [6.55, 6.69], "electron_affinity_eV": [3.93, 4.07], "ionisation_energy_hse06_eV": [6.99, 7.15], "electron_affinity_hse06_eV": [3.67, 3.82], "filled_surface_states_above_valence_top_eV": 0.49, "empty_surface_states_below_conduction_bottom_eV": 0.29, "mean_tensile_surface_stress_averaged_over_directions_N_per_m": 0.3, "outer_atoms_move_out_from_slab_middle_A": [{"Se": {"least": 0.01, "greatest": 0.84}, "Al": -0.45, "Zn": -0.89}, {"Se": {"least": -0.13, "greatest": 0.7}, "Mn": -1.32, "Al": -0.45}], "moment_within_spheres_of_topmost_atoms_μB": [{"Mn": 4.3}, {"Mn": 4.27}], "their_moment_within_spheres_in_the_crystal_μB": [{"Mn": 4.27}, {"Mn": 4.27}]}, "structure": {"cell": {"a": 5.595, "c": 10.819}, "sites": [["Zn", "1a", 0, 0, 0], ["Mn", "1d", 0.5, 0.5, 0.5], ["Al", "1b", 0, 0, 0.5], ["Al", "1c", 0.5, 0.5, 0], ["Al", "2g", 0, 0.5, 0.2479], ["Se", "4h", 0.2334, 0.2468, 0.6348], ["Se", "4h", 0.2481, 0.7372, 0.8689]], "relaxed_in": "r²SCAN+rVV10", "starting_structure": "a calculated one, made by putting other elements into a structure from the Materials Project or the Crystallography Open Database and relaxing it with the learned potential PET-OMat", "slab": {"atoms": 140, "thickness_A": 19.8, "surface_cell": {"a": 13.4, "b": 13.4, "gamma": 107.6}}}, "ground_state": {"method": "r²SCAN+rVV10", "program": "dft", "energy_above_hull_meV_per_atom": 1, "magnetic_order": "antiferromagnetic"}, "notes_on_the_results": {"notes": ["Relaxing forms new Zn–Se bonds of 2.57 Å in place of severed ones.", "It moves Mn atoms by up to 2.2 Å, so the values are of a face that has rearranged, and may no longer end as it was cut.", "Another cut of this face, which the learned potential puts about as low or lower, wasn't calculated to the end or failed a check."]}, "run_times": {"this_property": ["The learned potential PET-OMat, first guess at the structure, which DFT may not use (28 atoms): 8 s on 4 vCPUs (Intel Xeon).", "The learned potential PET-OMat, screening and relaxations of candidate slabs, 5 runs: from 70 s (at most 96 atoms, 1 face) to 6.1 min (at most 167 atoms, 5 faces) on 16 vCPUs, summing to 14 min.", "r²SCAN+rVV10 single point, 24 runs (spin-polarised): from 15 s (28 atoms, 20 k-points) to 31 min (84 atoms, 50 k-points, cell with vacuum) on 16 vCPUs (AMD EPYC), summing to 96 min.", "r²SCAN+rVV10 single point (140 atoms, 25 k-points, spin-polarised, cell with vacuum): 19 min on 32 vCPUs (Intel Xeon).", "r²SCAN+rVV10 relaxation in a fixed cell, 6 runs (4 k-points, spin-polarised, cell with vacuum): from 66 s (56 atoms, 5 steps) to 8.6 min (140 atoms, 10 steps) on 16 vCPUs (AMD EPYC), summing to 21 min.", "r²SCAN+rVV10 single point with band energies, 4 runs (spin-polarised): from 12 s (28 atoms, 12 k-points, bands at 1 k-point) to 12 min (140 atoms, 4 k-points, bands at 14 k-points, cell with vacuum) on 16 vCPUs (AMD EPYC), summing to 26 min.", "HSE06 single point with band energies (28 atoms, 12 k-points, bands at 4 k-points, spin-polarised): 91 s on 32 vCPUs (AMD EPYC).", "HSE06 single point, 3 runs (spin-polarised, cell with vacuum): from 3.5 min (84 atoms, 1 k-point) to 6.9 min (56 atoms, 4 k-points) on 16 vCPUs (AMD EPYC), summing to 14 min.", "Together these used 57 vCPU-hours.", "These runs were for 6 cuts of its faces together."]}}